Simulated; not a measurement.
{"formula": "CuAlO(AsO4)", "space_group": "P2_1/c", "property": "surface energy and band edges", "of": {"face": "(0 0 1)", "termination": "O, with O at 0.45 Å and 2 O at 1.27 Å beneath it as cut"}, "method": {"name": "r²SCAN on a slab, with HSE06 for the band edges that are marked so", "program": "dft"}, "notes": ["The cut isn't flat, but goes round some atoms.", "The cut breaks 8.0 Cu–O (1.96 to 2.41 Å) and 2.7 Al–O (1.75 Å) bonds per nm², for the two new faces together.", "The slab is bare and stoichiometric. A learned potential (PET-OMat) chose its cut and starting positions, from which r²SCAN relaxed it, with its middle held.", "The remaining notes are on the crystal's structure and ground state.", "r²SCAN can choose the wrong magnetic order, or give one to a crystal that really has none."], "caution": "Some of these results are doubtful; see the notes after them.", "structure": {"cell": {"a": 7.331, "b": 10.206, "c": 5.642, "beta": 100.26}, "sites": [["Cu", "4e", 0.0395, 0.1403, 0.0898], ["Al", "4e", 0.3535, 0.178, 0.5632], ["As", "4e", 0.2267, 0.6099, 0.9222], ["O", "4e", 0.0678, 0.6941, 0.0416], ["O", "4e", 0.1279, 0.5406, 0.6533], ["O", "4e", 0.2632, 0.2224, 0.2661], ["O", "4e", 0.3045, 0.0125, 0.6131], ["O", "4e", 0.405, 0.7032, 0.8757]], "relaxed_in": "r²SCAN", "starting_structure": "a measured one from the Crystallography Open Database", "slab": {"atoms": 96, "thickness_A": 16.7, "surface_cell": {"a": 7.33, "b": 10.21, "gamma": 90.0}}}, "values": {"surface_energy_J_per_m2": null, "ionisation_energy_eV": null, "electron_affinity_eV": null}, "ground_state": {"method": "r²SCAN", "program": "dft", "energy_above_hull_meV_per_atom": 0, "magnetic_order": "antiferromagnetic"}, "notes_on_the_results": {"notes": ["The slab, or the cell that it's set against, may not have kept the crystal's state of spins and orbitals, since the slab has under a quarter of that cell's gap. So its figures are unreliable, and none is given as a value.", "The remaining notes are on the crystal's structure and ground state.", "Without a U, the gap in r²SCAN of a compound with moments on an open d shell can be several times too narrow."], "on_the_method": {"known_error": "None applies, since it gives no value."}}, "run_times": {"this_property": ["The learned potential PET-OMat, first guess at the structure, which DFT may not use (32 atoms): 14 s on 4 vCPUs (AMD EPYC).", "The learned potential PET-OMat, screening and relaxations of candidate slabs, 4 runs: from 2.0 min (at most 96 atoms, 1 face) to 11 min (at most 96 atoms, 12 faces) on 16 vCPUs, summing to 20 min.", "r²SCAN relaxation in a fixed cell, 8 runs (spin-polarised, cell with vacuum): from 55 s (64 atoms, 6 k-points, 6 steps) to 11 min (192 atoms, 6 k-points, 7 steps) on 16 vCPUs, summing to 26 min.", "r²SCAN single point, 16 runs (spin-polarised): from 21 s (32 atoms, 32 k-points) to 5.5 min (192 atoms, 6 k-points, cell with vacuum) on 16 vCPUs, summing to 24 min.", "r²SCAN single point with band energies, 5 runs (spin-polarised): from 16 s (32 atoms, 20 k-points, bands at 1 k-point) to 15 min (192 atoms, 6 k-points, bands at 12 k-points, cell with vacuum) on 16 vCPUs (AMD EPYC), summing to 28 min.", "HSE06 single point with band energies (32 atoms, 20 k-points, bands at 1 k-point, spin-polarised): 1.8 min on 16 vCPUs (AMD EPYC).", "HSE06 single point, 4 runs (spin-polarised, cell with vacuum): from 4.5 min (64 atoms, 6 k-points) to 20 min (128 atoms, 4 k-points) on 16 vCPUs (AMD EPYC), summing to 38 min.", "Together these used 37 vCPU-hours.", "These runs were for 4 cuts of its faces together."]}}